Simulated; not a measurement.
{"formula": "MnPd9Pt2", "space_group": "P4/mmm", "property": "a calculation that gave no result", "of": {"calculation": "magnetocrystalline anisotropy", "settings": {"functional": "r2SCAN", "self-consistent": false}}, "method": {"name": "magnetocrystalline anisotropy, for the crystal as relaxed in r²SCAN", "program": "dft"}, "notes": ["The remaining notes are on the crystal's structure and ground state.", "r²SCAN can give a metal moments that are too large, or that the real one lacks, and can choose the wrong order."], "structure": {"cell": {"a": 3.89, "c": 11.867}, "sites": [["Mn", "1a", 0, 0, 0], ["Pd", "1c", 0.5, 0.5, 0], ["Pd", "2e", 0, 0.5, 0.5], ["Pd", "2h", 0.5, 0.5, 0.3302], ["Pd", "4i", 0, 0.5, 0.1642], ["Pt", "2g", 0, 0, 0.3358]], "relaxed_in": "r²SCAN", "starting_structure": "a calculated one from the Alexandria database"}, "ground_state": {"method": "r²SCAN", "program": "dft", "energy_above_hull_meV_per_atom": 19, "magnetic_order": "ferromagnetic"}, "notes_on_the_results": {"notes": ["The anisotropy is not settled, since spin–orbit coupling cants the spins or mixes the levels too strongly for second variation to hold. Second variation gives K = 0.321 MJ/m³, which isn't given as a value. Spin–orbit coupling is added to the collinear state by second variation. In r²SCAN the spin moments within atomic spheres are Mn 4.18, Pd1 0.36, Pd2 0.41, Pd3 0.28, Pd4 0.33, Pt 0.39 μB. The net spin moment gives μ₀M = 0.51 T. The magnetic atoms are taken to be those of Mn. The finest k-mesh has 5,400 points, with 106 empty bands and a smearing of 0.1 eV."]}, "run_times": {"this_calculation": ["r²SCAN single point with force-theorem magnetic anisotropy (12 atoms, 200 k-points, spin-polarised): 2.5 min on 4 vCPUs (Intel Xeon).", "r²SCAN single point with force-theorem magnetic anisotropy, 2 runs (12 atoms, 200 k-points, spin-polarised): 2.2 min (1,600-point k-mesh for the non-self-consistent bands) and 3.5 min (5,400-point k-mesh for the non-self-consistent bands) on 16 vCPUs.", "pymatgen, Ewald sums of magnetic dipoles: 1 s on 4 vCPUs (AMD EPYC).", "Together these used 1.7 vCPU-hours."]}}